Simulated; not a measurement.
{"formula": "Ca2Ni2Zn15", "space_group": "R-3m", "property": "orbital make-up of the electronic states", "method": {"name": "r²SCAN, with Löwdin's projections of the states", "program": "our DFT code", "known_error": "In our tests on 61 crystals, our DFT code and VASP agreed within 0.05 eV on a centre and 1 point on a share nine times in ten, but another choice of orbitals often changes a share by 10 to 60% of itself, and typically moves a centre by 0.1 eV, or by 0.3 for an early metal's d and 0.7 for a metal's p."}, "notes": ["Our DFT code projects the states on free atoms' orbitals, made orthogonal by Löwdin's method, and our own script averages over energy, so counts and shares are approximate.", "A shell's centre is the mean energy of the middle 80% of its filled states, over all its element's atoms, and its marks are the means around their 10% and 90% points. Its count includes its share of the bonds, so a formally empty shell has one too.", "In our tests against measurement (in arXiv:1505.05245 and arXiv:2007.11150), r²SCAN put the d states of Zn and Cd 1.6 to 3.2 eV too high.", "Energies are from the Fermi level, and states are counted down to −12 eV, or −17 for Zn 3d. A shell may have gaps between its marks, so its centre is a mean and needn't be a level. Weight in a distant band can pull a mark far out, and the centre too.", "Densities of states are of both spins, and are converged to about 5%, except beside narrow peaks and in dips. Those at the Fermi level are averaged over about 0.1 eV, so beside a steep edge they take in its tail.", "The empty d shell of Ca is projected on for the shares, and not for the counts.", "The d shell of Ca is wide enough to take in part of the neighbours' states, so its weight at the Fermi level can be too high."], "caution": "Some of these results are doubtful; see the notes after them.", "structure": {"cell": {"a": 8.843, "c": 12.857}, "sites": [["Ca", "6c", 0, 0, 0.3363], ["Ni", "6c", 0, 0, 0.098], ["Zn", "9d", 0.5, 0, 0.5], ["Zn", "18f", 0.2839, 0, 0], ["Zn", "18h", 0.1651, 0.8349, 0.1807]], "relaxed_in": "r²SCAN", "starting_structure": "a calculated one from the Alexandria database"}, "values": {"filled_shells": {"Ni 3d": {"electrons_per_atom": 9.1, "centre_eV": -1.49, "lower_mark_eV": -2.5, "upper_mark_eV": -0.7}, "Zn 3d": {"electrons_per_atom": 10.0, "centre_eV": -7.76, "lower_mark_eV": -8.5, "upper_mark_eV": -7.2}}, "states_at_the_fermi_level_per_eV_per_atom": 0.3, "mean_states_per_eV_per_atom_in_ranges_from_the_fermi_level": {"−1.5 to 0 eV": 0.58, "−0.3 to 0 eV": 0.28, "0 to 0.3 eV": 0.36, "0 to 1.5 eV": 0.28}, "shares_at_the_fermi_level_percent": {"Ni 3d": 20, "Ca 3d": 19, "Zn 3d": 2, "the rest": 59}, "states_at_the_fermi_level_per_eV_per_atom_of_its_element": {"Ca 3d": 0.54, "Ni 3d": 0.56, "Zn 3d": 0.007}}, "ground_state": {"method": "r²SCAN", "program": "our DFT code", "energy_above_hull_meV_per_atom": 62, "magnetic_order": "none"}, "notes_on_the_results": {"notes": ["Within 1.5 eV of the Fermi level the density of states, per eV and atom and averaged over about 0.1 eV, is highest (0.85) at −0.90 eV. It stays above half of that from −2.38 to −0.33 eV, which reaches beyond those 1.5 eV. Within 1.5 eV of the Fermi level it is lowest (0.18) at +1.25 eV.", "The rest of the states lies in shells that aren't named, such as most elements' outer s, or in no orbital, as between the atoms. At the Fermi level it is so large that the named shells are a poor description. Most metals' empty p shells aren't projected on, so their neighbours' counts and shares take in part of that weight."]}, "run_times": {"this_property": ["Our DFT code, r²SCAN single point with density of states, 2 runs (19 atoms, 6×6×6 k-mesh, 10×10×10 k-mesh for the density of states): 37 to 46 s each on 16 vCPUs (Intel Xeon).", "Of these, the runs added for the analysis of the shells (methods run: r²SCAN) used 12 vCPU-minutes.", "Of these, the runs added for the analysis of the Fermi level (methods run: r²SCAN) used 9.9 vCPU-minutes.", "A calculation may also rest on runs that weren't added for it."]}}